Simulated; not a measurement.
{"formula": "Fr3NaBr4", "space_group": "Cmmm", "property": "refractive index and optical absorption", "method": {"name": "r²SCAN with spin–orbit coupling, by independent particles, with the shift that would give HSE06's gap without the coupling, and without excitons, local fields or phonons", "program": "dft", "known_error": "In our tests it missed 15 measured gaps of compounds of Tl, Pb or Bi by 0.4 eV on average, mostly too low, and eight refractive indices were 4% too high."}, "notes": ["Each transition is smeared by 0.1 eV, which limits how well an onset is placed.", "The onsets rest on HSE06's gap, which is too narrow in such halides, and leave out excitons, which lower a real edge and so take back part of that error. In our tests on five, that gap lay from 1.5 eV under the measured edge of absorption to 0.3 above it.", "The remaining notes are on the crystal's structure and ground state.", "Nearly all the compounds of Fr from which the hull is built are copies of like elements' compounds, so a missing competing phase is likelier than usual.", "The gap of a halide in r²SCAN+rVV10 is typically 25 to 35% too narrow, by our tests.", "With spin–orbit coupling a gap in r²SCAN+rVV10 is usually too narrow, so it needn't be nearer the real one than the gap without."], "values": {"refractive_index_at_long_wavelengths": 1.67, "electronic_permittivity": 2.79, "refractive_index_at_589_nm": 1.7, "birefringence_at_long_wavelengths": 0.002, "birefringence_at_589_nm": 0.003, "abbe_number": 33, "onset_of_direct_absorption_at_1_per_μm_eV": 4.54, "onset_above_band_gap_eV": 0.21, "onset_of_direct_absorption_at_10_per_μm_eV": 5.65, "direct_absorption_at_589_nm_per_μm": 0, "efficiency_of_an_ideal_solar_cell_0.5_μm_thick_by_direct_absorption_percent": 0.0}, "structure": {"cell": {"a": 9.98, "b": 14.106, "c": 5.001}, "sites": [["Fr", "2a", 0, 0, 0], ["Fr", "4f", 0.25, 0.25, 0.5], ["Na", "2b", 0.5, 0, 0], ["Br", "4h", 0.2805, 0, 0.5], ["Br", "4i", 0, 0.2822, 0]], "relaxed_in": "r²SCAN+rVV10", "starting_structure": "a guess, made by putting other elements into another crystal's structure, with its cell estimated from like compounds, by learned potentials and a fit to DFT's volumes"}, "ground_state": {"method": "r²SCAN+rVV10", "program": "dft", "energy_above_hull_meV_per_atom": 109, "magnetic_order": "none"}, "notes_on_the_results": {"notes": ["Every transition is moved up by 0.54 eV, which without the coupling would make the least direct gap 4.66 eV, as in HSE06. The coupling narrows r²SCAN's least direct gap by 0.18 eV, to 3.94 eV, which the shift makes 4.48 eV. It narrows r²SCAN's band gap by 0.28 eV, and the same change turns the 4.62 eV in HSE06 into 4.34 eV.", "The polarisations' onsets lie close together: their spread, from where one reaches 1 per μm to where all do, is 0.05 eV.", "Up to 11 eV, the mean ε₂, smoothed by 0.1 eV, has peaks of 2.8 at 7.7 eV and 3.9 at 9.7 eV.", "Without the coupling, by the same functional and shift, absorption would reach 1 per μm at 4.74 eV, which is 0.12 eV above its band gap of 4.62 eV; the spread between polarisations would be 0.10 eV; the index at 589 nm would be 1.69; the Abbe number would be 34.6; a film's efficiency would be 0.0%."]}, "run_times": {"this_property": ["r²SCAN single point, 2 runs (8 atoms): 12 s (32 k-points) and 25 s (120 k-points) on 4 vCPUs (Intel Xeon).", "r²SCAN single point with band energies, 2 runs (8 atoms, 32 k-points): 19 s (bands at 12 k-points) and 31 s (bands at 46 k-points) on 4 vCPUs (Intel Xeon).", "HSE06 single point (8 atoms, 16 k-points): 12 s on 16 vCPUs (Intel Xeon).", "r²SCAN+SOC single point with band energies (8 atoms, 32 k-points, with a search for the band edges over many further k-points): 3.2 min on 16 vCPUs (Intel Xeon).", "r²SCAN+SOC single point with independent-particle optics (8 atoms, 54 k-points, 1,458-point k-mesh for the optics, 118 empty bands): 42 min on 16 vCPUs (Intel Xeon).", "r²SCAN single point with independent-particle optics (8 atoms, 54 k-points, 1,458-point k-mesh for the optics, 59 empty bands): 2.0 min on 16 vCPUs (Intel Xeon).", "r²SCAN single point with independent-particle optics (8 atoms, 54 k-points, 59 empty bands, k·p interpolation between the k-points): 6.7 min on 4 vCPUs (Intel Xeon).", "Together these used 13 vCPU-hours."]}}